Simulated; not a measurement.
{"formula": "Sr6Sn2N", "space_group": "P-3m1", "property": "magnetic ground state among collinear orders", "method": {"name": "r²SCAN", "program": "dft", "known_error": "On insulators without a U in our tests, it told rightly whether a magnet has a net moment or is an antiferromagnet in 124 of 135, missed measured ordered moments by 0.4 μB on average, and gave an order to 9 of 22 that really have none. Its competing phases and elements may have used any of our builds. Put on one zero, their energies agreed within 0.13 meV per atom in nine of ten, but about one magnetic run in fifty ended in another state."}, "notes": ["The moments are spins alone, and a site's is that within a sphere whose radius is about 0.4 of its atom's shortest bond.", "The values with spin–orbit coupling rest on a further run, with no atom moved and the spins started along c. All the others leave it out."], "caution": "Some of these results are doubtful; see the notes after them.", "structure": {"cell": {"a": 7.426, "c": 6.094}, "sites": [["Sr", "6i", 0.1662, 0.8338, 0.2313], ["Sn", "2d", "1/3", "2/3", 0.75], ["N", "1a", 0, 0, 0]], "relaxed_in": "r²SCAN", "starting_structure": "a calculated one from the Alexandria database"}, "values": {"magnetic_order": "ferromagnetic", "kind_of_order_is_decided_in_this_method": false, "net_moment_μB_per_formula_unit": 1.0, "magnetisation_T": 0.04, "site_moments_μB": {"N": 0.04}, "with_spin_orbit": {"net_spin_moment_μB_per_formula_unit": 1.0}, "without_it_on_the_same_k_points": {"net_spin_moment_μB_per_formula_unit": 1.0}, "list_of_orders": [{"order": "parallel spins", "energy_meV_per_magnetic_atom": 0}, {"order": "no moments", "energy_meV_per_magnetic_atom": 42}]}, "ground_state": {"method": "r²SCAN", "program": "dft", "energy_above_hull_meV_per_atom": 34}, "notes_on_the_results": {"notes": ["By their coarse meshes of k-points, the list's energies can be several meV off.", "The crystal lies 34 meV per atom above another structure of this formula, one from Alexandria in space group Fm-3m.", "The magnetic order is undecided, since a rougher run with opposed spins, which are slight within the atomic spheres, ended near or below parallel spins and wasn't followed up. The values are for the lowest of the other states.", "No state is clearly lower than this one, of those found from ten collinear starts. The list's distances and energies, per Sr or N atom, are from rougher runs with fewer k-points, on the structure relaxed from parallel spins. With the full k-points, and relaxed only where that promised a gain, the best other state lies 43 meV per Sr or N atom higher. Most of the moment lies outside the spheres of the atoms that count as magnetic, so these energies aren't couplings between those atoms' spins. In the list, the state at +42 is a metal. One rougher run, whose opposed spins are slight within the atomic spheres, ended 0.3 meV per Sr or N atom below parallel spins, and isn't counted among the other states. So parallel spins may lead by less or not at all.", "In r²SCAN, a gap as narrow as this crystal's is often half the real one, or less."]}}